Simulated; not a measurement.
{"formula": "W", "space_group": "Im-3m", "property": "the elastic constants, and the bulk, shear and Young's moduli", "method": {"name": "small strains, starting from the crystal as relaxed in optB88-vdW", "program": "VASP 6.6.1", "run_in": "optB88-vdW", "as_run": ["VASP strained the relaxed crystal, in optB88-vdW."], "in_general": "The cell is strained slightly along each independent direction, its atoms are relaxed, and the elastic constants are read from the stresses, in the ground state's own method and magnetic order. The moduli are Hill's means for a dense polycrystal at 0 K. They say how a perfect crystal gives at first, and nothing of when it yields or breaks. Our DFT code, VASP or ABINIT gives the forces and stresses, and our own scripts fit the constants to them. Outside our DFT code they also relax the atoms, and they correct VASP's stress for its cutoff."}, "notes": ["VASP strained the relaxed crystal, in optB88-vdW."], "structure": {"cell": {"a": 3.181}, "sites": [["W", "2a", 0, 0, 0]], "relaxed_in": "optB88-vdW", "starting_structure": "a measured one from the Crystallography Open Database"}, "values": {"bulk_modulus_in_GPa": 307, "shear_modulus_in_GPa": 144, "Young's_modulus_in_GPa": 374}, "notes_on_the_results": {"notes": ["Elastic constants in GPa (atoms relaxed under strains of about 2%): C₁₁ = 514, C₁₂ = 203, C₄₄ = 137.", "A polycrystal, by Hill's mean: bulk modulus 307 GPa, shear modulus 144 GPa, Young's modulus 374 GPa, Poisson's ratio 0.30."]}, "run_times": {"this_calculation": ["The learned potential PET-OMat, finite-difference Hessian to precondition DFT's relaxation, 2 runs (1 atom): 1 s each on 4 vCPUs (AMD EPYC).", "VASP, optB88-vdW relaxation in a fixed cell for the elastic constants, 2 runs (1 atom, 30×30×30 k-mesh, 1 step): 74 to 91 s each on 16 vCPUs (Intel Xeon).", "Together these used 44 vCPU-minutes."]}}